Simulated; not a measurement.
{"property": "core-level binding energies and their shifts (XPS)", "surface": "Si(100)-(2×1), with one F on each dimer atom", "species": "AcOH (acetic acid), after a reaction on the surface. 1 of its O is bonded to 1 Si of the surface; 1 of its C is bonded to 1 Si of the surface. It has gone into one of the slab's bonds. Within the slab 1 Si–Si bond opened.", "structure_from": "r²SCAN+rVV10 in our DFT code relaxed it, after a search with a learned potential. That search was for the whole adsorbate and met this product on the way, so other products may lie lower, and the barrier to it wasn't calculated. In that functional it lies at -1.45 eV from the clean slab and the free adsorbate.", "series": ["Core levels of the products of the adsorption of AcOH on Si(100), changing how the surface is ended"], "slab": "The slab was cut from the bulk crystal, with 7 atomic layers and an H-capped back. The lowest 2 layers and their H are held. Here its cell has 56 Si, 20 H, 8 F, 2 C and 2 O in all, on 1.18 nm², which makes 0.85 of the added species per nm².", "definition": "A binding energy is the energy that takes one electron out of that atom's core shell, with the other electrons relaxed and the nuclei held, as in the main line of an X-ray photoelectron spectrum (XPS). It counts from the clean face's vacuum level, with the substrate's own lines held where they are on the clean face, as spectra are aligned in practice. A measured spectrum counts from the sample's Fermi level, and so lies several eV lower, so it's the distances between the lines here, the substrate's included, that compare with one. A shift is this line less the other, so that a positive one is a higher binding energy. Its initial-state part is the change in the depth of the shell's Kohn–Sham level without a hole, and its final-state part is the rest, which is negative where the hole is better screened. Satellites, multiplets and vibrations are left out.", "method": "Plane-wave PAW DFT in VASP 6.6.1, in r²SCAN, HSE06 and PBEsol, all on that one structure, with a cutoff of 450 eV, real-space projectors, Gaussian smearing of 0.05 eV, a shifted 2×2 mesh, and the Coulomb kernel cut off across the vacuum. The PAW files are Si_GW, H, F, C and O. Each energy is the difference of two self-consistent total energies, with and without the hole (ΔSCF). The hole is spherical and has no spin, and the rest of the core is frozen. The runs have no spin. The electron leaves the slab. Our own classical correction turns the thin slab, with a hole in every cell, into a thick solid with one hole. It treats the hole as a charge in a layered dielectric (after Komsa and Pasquarello, Phys. Rev. Lett. 110, 095505, 2013), whose permittivity is the slab's own answer to a field in r²SCAN. With a hole the bands' fillings are held, with few or no empty bands, so VASP's warnings of too few bands and of their order are expected. The energy is minimised until a step gains under 3 meV, or for at most 16 steps (twice, if those still gain over 30), in PBEsol from the ground state's orbitals, and then in each other functional from the last one's. That aims at the state which grows out of the ground state, though where the hole pulls an empty level down, electrons can drift into it. HSE06 took one point of that mesh, plus r²SCAN's change from there to the whole mesh. Charges are Bader's, from critic2, and count the hole's own. They're only a rough guide to a shift, since a hole makes its atom's basin swell, and the border between two atoms of one element moves easily. So a species' gain of Bader electrons overstates what the hole draws from the slab, most of all where its atom is bonded to the surface. A bond here is a distance within about 0.4 Å of the sum of two covalent radii.", "scale": "The calculation gives only differences, so each functional is made to match one measured line of each element, which no shift depends on: O 1s at 539.9 eV in H2O gas (as given by Ozaki et al., 2016); C 1s at 290.84 eV in CH4 gas (as given by Wang and Chong, 2025); Si 2p3/2 at 107.1 eV in SiH4 gas (our estimate from the 107.3 eV that Ozaki et al., 2016 give for Si 2p, which we take for the doublet's centre).", "known_errors": "Our lab check was on bare and ended faces of Si, Ge, diamond and SiC, small organic molecules on Si and Ge, and bare III–V faces. r²SCAN missed 31 measured shifts between two lines of one element in one sample by 0.12 eV on average, or 25% of their mean size (HSE06 by 0.12 eV and PBEsol by 0.14 eV), and by 0.6 at most, and had the right sign in 24 of the 25 of 0.2 eV or more. It missed 6 distances between lines of unlike elements by 0.17 eV on average, or 0.06% (HSE06 by 0.16 eV and PBEsol by 0.24 eV), and by 0.3 at most. In a change of those from one species or surface to another it missed by 0.23 eV, or 25% of the changes' mean size. That met our own marks. On the molecules by which we chose the PAW files, r²SCAN's shifts differed on average from those of all-electron PySCF, whose whole core relaxes, by 0.03 eV for O (2%; 8 molecules; 0.05 eV in the final-state part alone), 0.05 eV for C (1%; 10 molecules; 0.03 eV in the final-state part alone) and 0.18 eV for Si (7%; 6 molecules; 0.11 eV in the final-state part alone). In tests on a few insulators and semiconductors, a line moved by 0.03 eV on average and 0.16 at most with the holes twice as far apart, at the same coverage (21 holes, in PBEsol); by 0.03 eV on average and 0.10 at most with a thicker slab (9 holes, in PBEsol); by 0.01 eV on average and 0.08 at most with a finer k-mesh (15 holes, in PBEsol); by 0.03 eV on average and 0.13 at most with a cutoff of 600 eV and exact projectors (9 holes, in r²SCAN). No shift of a surface species from a free molecule was checked against measurements, and such a one also has the error of the face's vacuum level. The lines are for this coverage, and include the field of the species in the other cells. In three PBEsol tests outside metals, a quarter of the coverage moved a line by 0.14 to 0.37 eV, or 14 to 27% of the species' change to the vacuum level. A line also depends on its structure: bonds 0.02 Å shorter moved one molecule's Hf 4f by 0.22 eV.", "substrate": {"about": "Its own lines are of a hole on one atom near the clean slab's middle, which is only 6 Å under its outermost atoms, moved by their initial-state shifts to the mean of that element's atoms there.", "binding_energy_eV": {"Si 2p3/2": {"r²SCAN": 105.54, "HSE06": 105.72, "PBEsol": 105.63}}, "standard_deviation_of_those_atoms'_levels_in_r²SCAN_eV": {"Si": 0.11}, "electronic_permittivity_in_the_slab's_middle_in_r²SCAN": 11.6, "change_of_the_vacuum_level_from_the_clean_face's_in_r²SCAN_eV": -0.91}, "lines": [{"line": "O 1s", "atom": "O1", "which_is": "O in C2H4O2, bonded to C, and to Si of the surface", "atoms_like_it_with_itself": 1, "bond_lengths_ang": {"C": [1.43], "surface Si": [1.64]}, "height_over_the_clean_face's_outermost_heavy_atom_ang": -0.5, "binding_energy_eV": {"r²SCAN": 538.02, "HSE06": 538.05, "PBEsol": 538.04}, "shifts": [{"from": "free AcOH's O bonded to C", "eV": {"HSE06": -0.15, "PBEsol": -0.22}, "initial-state_part_in_r²SCAN_eV": 2.46, "final-state_part_in_r²SCAN_eV": -2.63}], "in_r²SCAN": {"bader_charge_without_and_with_the_hole_e": [-1.4, -0.82], "species'_gain_of_bader_electrons_with_the_hole": 0.3, "correction_for_the_hole's_images_already_included_eV": 2.55}}, {"line": "C 1s", "atom": "C2", "which_is": "C in C2H4O2, bonded to 2 O and C, and to Si of the surface", "atoms_like_it_with_itself": 1, "bond_lengths_ang": {"O": [1.41, 1.43], "C": [1.51], "surface Si": [1.93]}, "height_over_the_clean_face's_outermost_heavy_atom_ang": 0.0, "binding_energy_eV": {"r²SCAN": 293.43, "HSE06": 293.6, "PBEsol": 293.42}, "shifts": [{"from": "free AcOH's C bonded to 2 O and C", "eV": {"r²SCAN": -1.83, "HSE06": -1.88, "PBEsol": -1.75}, "initial-state_part_in_r²SCAN_eV": 1.17, "final-state_part_in_r²SCAN_eV": -3.0}], "in_r²SCAN": {"bader_charge_without_and_with_the_hole_e": [0.41, -0.28], "species'_gain_of_bader_electrons_with_the_hole": 0.36, "correction_for_the_hole's_images_already_included_eV": 2.64}}, {"line": "O 1s", "atom": "O3", "which_is": "O in C2H4O2, bonded to H and C", "atoms_like_it_with_itself": 1, "bond_lengths_ang": {"H": [0.97], "C": [1.41]}, "height_over_the_clean_face's_outermost_heavy_atom_ang": 0.1, "binding_energy_eV": {"r²SCAN": 539.16, "HSE06": 539.19, "PBEsol": 539.13}, "shifts": [{"from": "free AcOH's O bonded to H and C", "eV": {"r²SCAN": -0.98, "HSE06": -0.96, "PBEsol": -1.01}, "initial-state_part_in_r²SCAN_eV": 1.18, "final-state_part_in_r²SCAN_eV": -2.16}], "in_r²SCAN": {"bader_charge_without_and_with_the_hole_e": [-1.2, -0.74], "species'_gain_of_bader_electrons_with_the_hole": 0.23, "correction_for_the_hole's_images_already_included_eV": 2.71}}, {"line": "C 1s", "atom": "C4", "which_is": "C in C2H4O2, bonded to 3 H and C", "atoms_like_it_with_itself": 1, "bond_lengths_ang": {"H": [1.09, 1.09, 1.09], "C": [1.51]}, "height_over_the_clean_face's_outermost_heavy_atom_ang": 1.3, "binding_energy_eV": {"r²SCAN": 291.01, "HSE06": 291.06, "PBEsol": 290.98}, "shifts": [{"from": "free AcOH's C bonded to 3 H and C", "eV": {"r²SCAN": -0.56, "HSE06": -0.55, "PBEsol": -0.58}, "initial-state_part_in_r²SCAN_eV": 1.19, "final-state_part_in_r²SCAN_eV": -1.75}], "in_r²SCAN": {"bader_charge_without_and_with_the_hole_e": [0.09, -1.14], "species'_gain_of_bader_electrons_with_the_hole": 0.22, "correction_for_the_hole's_images_already_included_eV": 2.97}}, {"line": "Si 2p3/2", "atom": "Si5", "which_is": "surface Si bonded to F and 2 Si, and to C of the species", "atoms_like_it_with_itself": 1, "bond_lengths_ang": {"F": [1.61], "Si": [2.34, 2.36], "species C": [1.93]}, "height_over_the_clean_face's_outermost_heavy_atom_ang": -1.4, "binding_energy_eV": {"r²SCAN": 106.88, "HSE06": 107.04, "PBEsol": 106.83}, "shifts": [{"from": "the substrate's own line", "eV": {"r²SCAN": 1.34, "HSE06": 1.32, "PBEsol": 1.2}, "initial-state_part_in_r²SCAN_eV": 0.7, "final-state_part_in_r²SCAN_eV": 0.64}], "in_r²SCAN": {"bader_charge_without_and_with_the_hole_e": [1.44, 0.4], "correction_for_the_hole's_images_already_included_eV": 2.39}}, {"line": "Si 2p3/2", "atom": "Si6", "which_is": "surface Si bonded to F and 2 Si, and to O of the species", "atoms_like_it_with_itself": 1, "bond_lengths_ang": {"F": [1.6], "Si": [2.32, 2.36], "species O": [1.64]}, "height_over_the_clean_face's_outermost_heavy_atom_ang": -1.4, "binding_energy_eV": {"r²SCAN": 107.39, "HSE06": 107.54, "PBEsol": 107.28}, "shifts": [{"from": "the substrate's own line", "eV": {"r²SCAN": 1.85, "HSE06": 1.82, "PBEsol": 1.65}, "initial-state_part_in_r²SCAN_eV": 1.02, "final-state_part_in_r²SCAN_eV": 0.83}], "in_r²SCAN": {"bader_charge_without_and_with_the_hole_e": [1.56, 0.9], "correction_for_the_hole's_images_already_included_eV": 2.38}}], "agreement_of_the_functionals": {"shifts_whose_sign_they_agree_on": 6, "shifts_whose_sign_they_disagree_on": 0, "their_mean_span": "0.10 eV, or 9% of the shifts' mean size"}, "clean_face's_top_atoms'_binding_energies_in_r²SCAN_eV": ["Si bonded to F and 3 Si, 1.5 Å deep: 106.64", "Si bonded to 4 Si, 2.7 Å deep: 105.44"], "structure": {"about": "In Å, with z along the outward normal. The atoms with lines are numbered, and the rest of the species and the slab's nearest atoms follow.", "cell_ang": [[10.872, 0.0, 0.0], [0.0, 10.872, 0.0], [0.0, 0.0, 23.0]], "atoms": ["O1 0.00 0.00 0.00", "C2 0.31 -1.31 0.47", "O3 -0.87 -2.06 0.63", "C4 1.07 -1.17 1.77", "Si5 1.35 -2.18 -0.91", "Si6 -1.19 0.61 -0.94", "H 1.34 -2.15 2.15", "H 0.44 -0.65 2.50", "H 1.97 -0.58 1.63", "H -1.27 -1.87 1.49", "F -2.19 1.45 -0.01", "F 2.38 -3.18 -0.17", "Si 0.06 2.02 -2.30", "Si -0.04 -3.48 -2.26", "Si -2.61 -0.81 -2.19", "Si 2.67 -0.71 -2.20", "F 3.92 0.74 0.51", "F -3.88 -2.26 0.52", "F -1.46 -4.86 0.46", "Si -1.84 -4.38 -1.02", "Si -3.52 -2.64 -1.00", "Si 3.57 1.12 -1.02", "Si 1.87 2.85 -1.04", "F 1.46 3.21 0.47"]}, "run_times": ["the ground state of a slab in VASP, in PBEsol and then r²SCAN, with its answer to a field (88 atoms): 780 s on 16 vCPUs (AMD EPYC).", "the ground state of a slab in VASP, in PBEsol and then r²SCAN and then HSE06 (88 atoms): 485 s on 16 vCPUs (AMD EPYC).", "a core hole of a slab in VASP, in PBEsol and then r²SCAN, 6 runs (88 atoms): 223 to 319 s each on 16 vCPUs (AMD EPYC, Intel Xeon).", "a core hole of a slab in VASP, in PBEsol and then r²SCAN and then HSE06, 6 runs (88 atoms): 290 to 454 s each on 16 vCPUs (AMD EPYC, Intel Xeon)."]}